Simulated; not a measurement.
{"formula": "MnSe2", "space_group": "Pa-3", "property": "relaxed structure and ground state", "method": {"name": "vdW-DF3-opt2", "program": "VASP 6.6.1", "in_general": "The crystal is relaxed with density functional theory in VASP, a plane-wave PAW code, using vdW-DF3-opt2, a nonlocal van der Waals functional, with spin. DFT starts from a learned potential's guess (PET-MAD or PET-OMat) where that lies near the starting structure, and from the starting structure too where the guess goes far. A few collinear magnetic orders are tried wherever a moment survives, and the relaxation keeps the starting symmetry unless such an order lowers it. All this is at 0 K, for perfectly ordered crystals, without zero-point energy, spin–orbit coupling or a Hubbard U. VASP gives the energies, forces and stresses, and our own optimiser moves the atoms and the cell, with the stress corrected for the finite cutoff.", "caveats": ["This functional's exchange is a GGA's, which makes a magnetic insulator's gap far too narrow, or closes it. In our test rev-vdW-DF2 gave NiCl₂ 1.0 eV, where HSE06 gave 4.2.", "The ground state's runs didn't search the filling of the open d or f shell, so a state of lower energy, perhaps with a gap, may have been missed."]}, "notes": ["This functional's exchange is a GGA's, which makes a magnetic insulator's gap far too narrow, or closes it. In our test rev-vdW-DF2 gave NiCl₂ 1.0 eV, where HSE06 gave 4.2."], "values": {"volume_Å3_per_atom": 17.19, "density_g_per_cm3": 6.86, "formation_energy_eV_per_atom": -0.36, "band_gap_eV": 0.0, "magnetic_order": "antiferromagnetic", "net_spin_moment_μB_per_formula_unit": 0.0, "largest_atomic_spin_moment_μB": 1.94}, "structure": {"cell": {"a": 5.908}, "sites": [["Mn", "4a", 0, 0, 0], ["Se", "8c", 0.3699, 0.3699, 0.3699]], "relaxed_in": "vdW-DF3-opt2", "starting_structure": "a measured one from the Crystallography Open Database", "before_relaxation": {"space_group": "Pa-3", "cell": {"a": 6.417}, "sites": [["Mn", "4a", 0, 0, 0], ["Se", "8c", 0.393, 0.393, 0.393]]}}, "measured": ["Measured at an unlisted temperature: a = 6.417 Å (Elliott, Journal of the American Chemical Society, 1937; COD 1010097). Cells that old were often given in kX units, and so may be 0.2% too short. The relaxed volume is 22.0% smaller. In the measured cell, the relaxed fractional coordinates put every atom within 0.26 Å of its measured place."], "notes_on_the_results": {"notes": ["Relaxed MnSe₂: space group Pa-3, 12 atoms in the primitive cell, 17.19 Å³ per atom, 6.86 g/cm³", "Neighbours: Mn has 6 Se at 2.44 Å [MnSe₆ octahedron, angles 84 to 96°]. Se has 3 Mn at 2.44 Å and 1 Se at 2.66 Å.", "DFT ends in this structure both from the starting structure and from a learned potential's guess.", "Formation energy: −0.360 eV per atom, from antiferromagnetic fcc Mn (space group Fm-3m, not its usual form) and trigonal Se (space group P3_121).", "Magnetism: antiferromagnetic, with no net moment. Spins are opposed in 2/3 of the Mn–Mn pairs at 4.18 Å and in 1/3 at 5.91 Å. The moments within atomic spheres, whose radii are about 0.4 of each atom's shortest bond and so grow with it, are Mn ±1.94 μB.", "This is the lowest state found from 19 collinear starts. On the structure relaxed from parallel spins, rougher runs with fewer k-points give the states these energies in meV per Mn, by the share of Mn–Mn pairs that are opposed: this order (2/3 at 4.14 Å and 1/3 at 5.86 Å), −39; 2/3 at 4.14 Å and none at 5.86 Å, −38; half at 4.14 Å and none at 5.86 Å (1.4 to 1.7 μB on Mn), −24; half at 4.14 Å and all at 5.86 Å, −18.5; parallel (1.1 μB on Mn), 0. With each relaxed and with the full k-points, this state lies 51 meV per Mn below parallel spins. The list leaves out further states, from −18.1 up.", "Band gap (vdW-DF3-opt2): none, so it is a metal. The density of states at the Fermi level, averaged over about 0.1 eV, is 0.56 per eV per atom."]}, "run_times": {"this_calculation": ["VASP, vdW-DF3-opt2 single point, 16 runs (12 atoms): from 33 s (3×3×3 k-mesh, spin-polarised, light settings) to 4.4 min (250 k-points, spin-polarised) on 16 vCPUs, summing to 30 min.", "VASP, vdW-DF3-opt2 single point, 13 runs (24 atoms, spin-polarised): from 3.9 min (64 k-points, light settings) to 9.6 min (128 k-points) on 32 vCPUs, summing to 75 min.", "The learned potential PET-OMat, finite-difference Hessian to precondition DFT's relaxation, 9 runs: from 8 s (12 atoms) to 14 s (24 atoms) on 4 vCPUs (AMD EPYC), summing to 93 s.", "VASP, vdW-DF3-opt2 relaxation, 5 runs (12 atoms, spin-polarised): from 2.5 min (54 k-points, 3 steps) to 10 min (32 k-points, 11 steps) on 16 vCPUs, summing to 28 min.", "VASP, vdW-DF3-opt2 relaxation, 4 runs (24 atoms, spin-polarised): from 9.8 min (48 k-points, 4 steps) to 36 min (18 k-points, 13 steps) on 32 vCPUs, summing to 84 min.", "VASP, vdW-DF3-opt2 single point with band energies (24 atoms, 144 k-points, bands at 94 k-points, spin-polarised): 20 min on 32 vCPUs (Intel Xeon).", "Together these used 111 vCPU-hours."]}}